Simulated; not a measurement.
{"subject": "A step of wet etching: the Si–B bond of SiH₂(OH)–BH₃⁻, attacked in water by H₃O⁺ (hydrolysis), with 3 further water molecules", "context": "The cluster is a free molecule that stands for one site of boron-doped silicon, with no lattice to hold it. The etchant is met in acid baths. Clusters and etchants are crossed systematically, so this needn't be a workable etch, and one step's rate isn't a film's etch rate.", "cluster_smiles": "O[SiH2:1][BH3-:2]", "etchant_smiles": "[OH3+:3]", "numbered_atoms": "1 is the centre, 2 leaves it, and 3 or an atom like it attacks. Protons on N, O, S and halogens are free to move, so the names are of the starting forms.", "total_charge": 0, "method": {"search": "A learned potential (OrbMol-v2), with a correction for the solvent that we fitted to DFT, searched at random for the complexes, intermediates and saddles, with protons passing directly or by way of the other molecules. It kept only paths on which the named etchant breaks the named bond, though a water may bind the centre too, and which leave the cluster's other bonds whole. So an attack by another of the molecules, on another bond or on a capping group may be faster. Most of that search ran on a quicker network that we taught to copy the potential, which then refined the lowest. All structures are closed shells, so no path by way of radicals, or of the solid's own electrons and holes, was searched.", "structures_and_vibrations": "B3LYP-D4 in PySCF, in a C-PCM continuum of water with SMD's radii (but at least 2 Å for metals), then converged the lowest candidates, followed each saddle downhill to both its ends by relaxations in short steps, and gave the vibrations, by differences of its forces. Its basis is def2-SVP on H to F, and def2-TZVP on heavier atoms without the main groups' f functions, with diffuse functions on N, chalcogens and halogens. Every structure, vibration and energy here is from DFT or beyond. ", "energies": "Final energies are single points by PySCF, in the def2-TZVPD basis with density fitting, in SMD's continuum of water at 25 °C, with SMD18's radii for Br and I and at least 2 Å for each metal. Elements past Kr have def2's scalar-relativistic core potentials, and there is no other relativity, no spin–orbit coupling and no counterpoise correction. The second continuum is C-PCM, with 1.2 times the van der Waals radii (1.32 Å for H, and at least 2.4 Å for metals) and no surface tensions. The values in a vacuum are on the same structures. There most ions with two or more negative charges don't bind their last electrons, which only the basis holds in. CCSD(T) is a composite estimate of its basis limit in a vacuum, with ωB97M-V's solvation energy added: Hartree–Fock in quadruple zeta, MP2's correlation extrapolated from triple and quadruple zeta (both by PySCF), and Psi4's DLPNO-CCSD(T) less its local MP2 in triple zeta, with its normal cut-offs, but for a tight one on pairs and looser ones on triples. The bases are jun-cc-pV(n+d)Z for H, B to F and Al to Cl, cc-pwCVnZ for the d block, and aug-cc-pwCVnZ less its highest diffuse shell for the heavier p block, with core potentials from Cu on. The d block's outer cores and the heavier p block's d shells are correlated, and other cores are frozen. On 14 small reactions of ours, the local approximation was 0.014 eV (0.6% of their mean size) from canonical CCSD(T) on average, and at most 0.04 eV (3%), and bound every complex a little too weakly.", "charges_and_bond_orders": "Charges, Wiberg's bond orders (both in intrinsic atomic orbitals) and frontier levels are ωB97M-V's in SMD. Atoms are numbered by their lines in that point's own structure, and angles are in degrees.", "free_energies": "A free energy adds to each method's energy the zero-point and thermal terms of a rigid rotor and harmonic oscillator, with Grimme's free-rotor entropy for soft modes, at 1 mol/L. Each state is the lowest arrangement that was found for it, with no symmetry number or entropy of conformers, so values are for one bond. Changes of conformer and of hydrogen bonds, the moves of protons away from an intermediate's centre or within the reactants' and products' complexes, and a metal's uptake of water are all taken to be fast.", "barriers_and_rates": "The barrier is the largest rise in free energy along the path, from the separate reactants, their complex, or any intermediate that is reached before that rise's top. B3LYP-D4, with estimated thermal terms, judges which minima off the path are so reached. But where such a minimum seemed deep enough to raise the barrier, and its way in lay within about 30 kJ/mol of that top, ωB97M-V at 25 °C settles it for all methods. Every method's barrier is along the path that is lowest by ωB97M-V, which needn't be its own lowest. Rates are Eyring's, with no tunnelling or recrossing. The continuum is that of pure water at 25 °C at every temperature, which is a rough stand-in for a hot or concentrated bath, and its own entropy is counted in the energy. Bringing molecules together costs a gas's entropy here, so a barrier from the separate reactants probably grows too fast with temperature, by roughly 15 kJ/mol in 100 K, and these rates give no reliable activation energy."}, "known_errors": "These calculations missed their check against measurements, in every method. On 31 measured rates of molecules in water, ωB97M-V's barriers are 13 kJ/mol (17%) off on average, which is over a hundredfold in rate. It orders 49 of 53 clearly different pairs of molecules' rates rightly, but its differences are about as far off as the measured ones are large. Against 19 etch rates of Si, Ge and their compounds, each taken as one site's barrier, it's 27 kJ/mol (30%) off, and orders only 16 of 21 clear pairs rightly, so it doesn't predict selectivities. Its 22 activation energies are 30 kJ/mol (51%) too low on average. No molecule tested an oxidation, fluoride's attack on Si, or any bond of Si or Ge but Si–O, and nothing tested HfO₂, ZrO₂, a low-k film or any III–V compound but AlN. H₃O⁺ has to stay beside the bond, and one of its own few waters attacks, so its barrier is probably higher than in a bath. Water's own path also runs in such a bath, so a barrier above water's doesn't mean that this etchant slows the step. In our own tests, three new searches in place of the one, with an earlier and less thorough way of following them up, moved 102 barriers by 4 kJ/mol (6%) on average, 13 of them by over 10, and by at most 26. Converging and vibrating the structures again in a triple-zeta basis on every atom moved 21 smaller cases' barriers by 1.2 kJ/mol (1.4%) on average, and by at most 4. The forces leave out the grid's response. Adding it, on a finer grid, moved 34 structures' free energies by 0.3 kJ/mol on average (0.4% of a typical barrier), and by at most 3.", "separate_reactants": {"about": "The zero of every level is the cluster alone at 1 mol/L, and the etchant together with its waters at 1 mol/L, each in the continuum.", "cluster": {"centre": "Si2", "centre's_charge": 0.96, "centre's_neighbours": [{"atoms": "Si2–B1", "group": "BH₃, which leaves", "length_ang": 1.992, "bond_order": 1.02, "charge": -0.78}, {"atoms": "Si2–O3", "group": "OH", "length_ang": 1.71, "bond_order": 0.7, "charge": -0.94, "hydrogen_bonds_accepted": 0, "angle_from_the_leaving_atom": 115}, {"atoms": "Si2–H7", "group": "H", "length_ang": 1.504, "bond_order": 0.9, "charge": -0.21, "angle_from_the_leaving_atom": 117}, {"atoms": "Si2–H8", "group": "H", "length_ang": 1.509, "bond_order": 0.88, "charge": -0.23, "angle_from_the_leaving_atom": 115}], "highest_filled_eV": -8.628, "lowest_empty_eV": 1.025}, "etchant_with_its_waters": {"molecules": "H₃O⁺ + 3 H₂O", "highest_filled_eV": -12.24, "imaginary_modes_counted_as_real_per_cm": ["30i"]}}, "mechanism": "direct: no adduct of the new group was found to lie on the path", "lowest_path_found": [{"point": "the reactants' complex", "molecules": "BSiH₆O⁻ + H₃O⁺ + 3 H₂O", "free_energy_at_25_C_kJ_per_mol": {"ωB97M-V": 19.0, "PBE0-D3(BJ)": 11.6, "r²SCAN-D4": 11.0, "LC-ωPBE-D3(BJ)": 20.4, "CCSD(T)": 20.9, "ωB97M-V in C-PCM": 11.0}, "energy_without_thermal_terms_by_ωB97M-V_kJ_per_mol": -48.8, "centre": "Si2", "centre's_charge": 0.94, "centre's_neighbours": [{"atoms": "Si2–B3", "group": "BH₃, which leaves", "length_ang": 1.987, "bond_order": 1.03, "charge": -0.76}, {"atoms": "Si2–O1", "group": "OH", "length_ang": 1.729, "bond_order": 0.66, "charge": -0.85, "hydrogen_bonds_accepted": 2, "angle_from_the_leaving_atom": 111}, {"atoms": "Si2–H9", "group": "H", "length_ang": 1.503, "bond_order": 0.9, "charge": -0.2, "angle_from_the_leaving_atom": 117}, {"atoms": "Si2–H10", "group": "H", "length_ang": 1.503, "bond_order": 0.9, "charge": -0.2, "angle_from_the_leaving_atom": 117}], "imaginary_modes_counted_as_real_per_cm": ["10i"]}, {"point": "saddle 1", "what": "Between the two ends of its descents, H20 moves from O6 to B3.", "unstable_mode_per_cm": "320i", "that_mode_mostly_changes": ["O6–H20", "B3–H20"], "free_energy_at_25_C_kJ_per_mol": {"ωB97M-V": 71.7, "PBE0-D3(BJ)": 63.2, "r²SCAN-D4": 59.5, "LC-ωPBE-D3(BJ)": 70.3, "CCSD(T)": 67.4, "ωB97M-V in C-PCM": 53.4}, "energy_without_thermal_terms_by_ωB97M-V_kJ_per_mol": 12.9, "centre": "Si2", "centre's_charge": 0.97, "centre's_neighbours": [{"atoms": "Si2–B3", "group": "BH₃, which leaves", "length_ang": 2.001, "bond_order": 0.99, "charge": -0.57}, {"atoms": "Si2–O1", "group": "OH", "length_ang": 1.689, "bond_order": 0.71, "charge": -0.9, "hydrogen_bonds_accepted": 1, "angle_from_the_leaving_atom": 116}, {"atoms": "Si2–H9", "group": "H", "length_ang": 1.496, "bond_order": 0.9, "charge": -0.19, "angle_from_the_leaving_atom": 110}, {"atoms": "Si2–H10", "group": "H", "length_ang": 1.495, "bond_order": 0.91, "charge": -0.19, "angle_from_the_leaving_atom": 115}], "other_changing_bonds": [{"atoms": "B3–H20", "length_ang": 1.552, "bond_order": 0.31}, {"atoms": "O6–H20", "length_ang": 1.532, "bond_order": 0.18}]}, {"point": "intermediate 1", "what": "an intermediate with the bond whole", "molecules": "BSiH₇O + 4 H₂O", "free_energy_at_25_C_kJ_per_mol": {"ωB97M-V": 2.1, "PBE0-D3(BJ)": 3.1, "r²SCAN-D4": -1.2, "LC-ωPBE-D3(BJ)": 6.5, "CCSD(T)": -2.5, "ωB97M-V in C-PCM": -13.1}, "energy_without_thermal_terms_by_ωB97M-V_kJ_per_mol": -64.8, "centre": "Si2", "centre's_charge": 1.25, "centre's_neighbours": [{"atoms": "Si2–B3", "group": "BH₄, which leaves", "length_ang": 2.225, "bond_order": 0.36, "charge": -0.34}, {"atoms": "Si2–O1", "group": "OH", "length_ang": 1.641, "bond_order": 0.79, "charge": -0.93, "hydrogen_bonds_accepted": 0, "angle_from_the_leaving_atom": 126}, {"atoms": "Si2–H9", "group": "H", "length_ang": 1.469, "bond_order": 0.91, "charge": -0.15, "angle_from_the_leaving_atom": 99}, {"atoms": "Si2–H10", "group": "H", "length_ang": 1.473, "bond_order": 0.89, "charge": -0.18, "angle_from_the_leaving_atom": 100}]}, {"point": "saddle 2", "what": "Between the two ends of its descents, Si2–O5 forms and Si2–B3 breaks.", "unstable_mode_per_cm": "85i", "that_mode_mostly_changes": ["Si2–O5"], "free_energy_at_25_C_kJ_per_mol": {"ωB97M-V": 11.2, "PBE0-D3(BJ)": 20.4, "r²SCAN-D4": 13.9, "LC-ωPBE-D3(BJ)": 21.1, "CCSD(T)": 7.4, "ωB97M-V in C-PCM": -5.8}, "energy_without_thermal_terms_by_ωB97M-V_kJ_per_mol": -49.4, "centre": "Si2", "centre's_charge": 1.25, "centre's_neighbours": [{"atoms": "Si2–B3", "group": "BH₄, which leaves", "length_ang": 2.405, "bond_order": 0.27, "charge": -0.33}, {"atoms": "Si2–O1", "group": "OH", "length_ang": 1.643, "bond_order": 0.78, "charge": -0.9, "hydrogen_bonds_accepted": 1, "angle_from_the_leaving_atom": 121}, {"atoms": "Si2–O5", "group": "OH₂", "length_ang": 2.55, "bond_order": 0.14, "charge": -0.77, "hydrogen_bonds_accepted": 0, "angle_from_the_leaving_atom": 155}, {"atoms": "Si2–H9", "group": "H", "length_ang": 1.461, "bond_order": 0.92, "charge": -0.15, "angle_from_the_leaving_atom": 92}, {"atoms": "Si2–H10", "group": "H", "length_ang": 1.464, "bond_order": 0.89, "charge": -0.17, "angle_from_the_leaving_atom": 90}]}, {"point": "the products' complex", "molecules": "SiH₄O₂ + BH₄⁻ + H₃O⁺ + 2 H₂O", "energy_without_thermal_terms_by_ωB97M-V_kJ_per_mol": -129.3, "centre": "Si2", "centre's_charge": 1.39, "centre's_neighbours": [{"atoms": "Si2–B3", "group": "BH₄, which leaves", "length_ang": 4.125, "bond_order": 0, "charge": -0.55}, {"atoms": "Si2–O1", "group": "OH", "length_ang": 1.663, "bond_order": 0.73, "charge": -0.88, "hydrogen_bonds_accepted": 1}, {"atoms": "Si2–O6", "group": "OH", "length_ang": 1.65, "bond_order": 0.76, "charge": -0.88, "hydrogen_bonds_accepted": 1}, {"atoms": "Si2–H9", "group": "H", "length_ang": 1.474, "bond_order": 0.89, "charge": -0.19}, {"atoms": "Si2–H10", "group": "H", "length_ang": 1.476, "bond_order": 0.89, "charge": -0.19}]}], "barrier": {"range_over_the_methods_kJ_per_mol": 18.3, "that_range_as_percent_of_ωB97M-V's_barrier": 26, "by_ωB97M-V_it_runs": "from the separate reactants to saddle 1", "its_parts_by_ωB97M-V_kJ_per_mol": {"energy_in_a_vacuum": -430.1, "the_continuum": 443.0, "zero_point_energy": 7.5, "thermal_enthalpy": -3.0, "minus_T_times_entropy": 54.3}, "the_same_rise_by_the_structures'_B3LYP-D4_kJ_per_mol": 58.7}, "rates": [{"celsius": 25, "barrier_by_ωB97M-V_kJ_per_mol": 71.7, "log10_of_the_rate_per_second_with_1_mol_per_L_of_etchant": {"ωB97M-V": 0.2, "PBE0-D3(BJ)": 1.7, "r²SCAN-D4": 2.4, "LC-ωPBE-D3(BJ)": 0.5, "CCSD(T)": 1.0, "ωB97M-V in C-PCM": 3.4}, "log10_of_the_dilute_rate_constant_from_the_separate_reactants_by_ωB97M-V_L_per_mol_s": 0.2}, {"celsius": 80, "barrier_by_ωB97M-V_kJ_per_mol": 81.4, "log10_of_the_rate_per_second_with_1_mol_per_L_of_etchant": {"ωB97M-V": 0.8, "PBE0-D3(BJ)": 2.1, "r²SCAN-D4": 2.6, "LC-ωPBE-D3(BJ)": 1.0, "CCSD(T)": 1.5, "ωB97M-V in C-PCM": 3.5}}, {"celsius": 160, "barrier_by_ωB97M-V_kJ_per_mol": 95.3, "log10_of_the_rate_per_second_with_1_mol_per_L_of_etchant": {"ωB97M-V": 1.5, "PBE0-D3(BJ)": 2.5, "r²SCAN-D4": 2.9, "LC-ωPBE-D3(BJ)": 1.6, "CCSD(T)": 2.0, "ωB97M-V in C-PCM": 3.7}}], "net_reaction": {"about": "That bond's reaction with the neutral reagent, between separate molecules in the continuum with no explicit water, each at 1 mol/L but for water, which is pure. Against eight measured equilibria, ωB97M-V's net reactions are 28 kJ/mol (109%) too favourable for the four in which HF replaces a borate's OH, and 6 (47%) off on average for the rest.", "smiles": "O + [BH3-][SiH2]O >> O[SiH2]O + [BH4-]", "free_energy_at_25_C_kJ_per_mol": {"ωB97M-V": -101.6, "PBE0-D3(BJ)": -87.7, "r²SCAN-D4": -99.8, "LC-ωPBE-D3(BJ)": -93.5, "CCSD(T)": -99.8, "ωB97M-V in C-PCM": -100.9}, "energy_without_thermal_terms_by_ωB97M-V_kJ_per_mol": -90.1}, "starts_in_the_search": 9761, "series": ["SiH₂(OH) bound to a dopant, in which what changes is the group that leaves", "SiH₂(OH)–BH₃⁻ with each etchant"], "structures_ang": {"the separate cluster": ["B 1.036 -0.661 -0.185", "Si -0.645 0.398 -0.329", "O -1.423 0.702 1.164", "H 1.518 -0.784 -1.320", "H 0.787 -1.776 0.290", "H 1.832 -0.053 0.545", "H -1.763 -0.203 -1.136", "H -0.500 1.759 -0.964", "H -0.841 0.617 1.934"], "the reactants' complex": ["O -0.593 0.492 -1.778", "Si -1.238 1.781 -0.823", "B -0.729 1.575 1.087", "O 2.051 -0.133 -1.369", "O -0.946 -2.074 -0.874", "O 1.355 -1.996 0.246", "O 0.993 -0.801 2.491", "H -0.786 0.524 -2.729", "H -0.758 3.024 -1.517", "H -2.708 1.768 -1.137", "H -1.196 0.516 1.519", "H 0.502 1.581 1.181", "H -1.204 2.527 1.714", "H 1.133 0.179 -1.568", "H 2.493 0.619 -0.945", "H 1.747 -1.258 -0.357", "H 0.408 -2.126 -0.137", "H -0.923 -1.147 -1.223", "H 1.231 -1.571 1.173", "H -1.697 -2.100 -0.260", "H 0.455 -1.317 3.112", "H 0.410 -0.065 2.193"], "saddle 1": ["O -1.055 -0.219 1.213", "Si -0.118 1.138 1.576", "B 0.199 2.424 0.075", "O 2.015 -1.809 -0.580", "O -2.100 -0.306 -1.337", "O 0.608 0.156 -1.814", "O 0.196 -2.631 1.282", "H -1.498 -0.230 0.332", "H -0.815 1.834 2.702", "H 1.125 0.574 2.185", "H 1.206 2.191 -0.733", "H -0.778 2.735 -0.578", "H 0.805 3.384 0.524", "H 1.405 -2.182 0.107", "H -0.344 -0.083 -1.744", "H 2.231 -2.553 -1.162", "H -2.686 0.415 -1.618", "H -2.551 -1.123 -1.604", "H -0.293 -1.771 1.334", "H 0.775 1.408 -0.948", "H 0.566 -2.767 2.168", "H 1.109 -0.586 -1.382"], "intermediate 1": ["O -0.879 1.418 -1.495", "Si -0.089 2.107 -0.232", "B -0.477 1.717 1.924", "O 2.187 -1.128 -0.935", "O 0.851 -1.755 1.398", "O -1.343 -2.516 -0.058", "O -0.315 -1.116 -2.119", "H -0.683 0.477 -1.761", "H -0.488 3.520 -0.277", "H 1.349 1.795 -0.296", "H -1.492 2.200 2.373", "H 0.356 2.579 1.652", "H 0.047 0.795 2.509", "H -0.871 1.138 0.842", "H 2.531 -0.222 -0.941", "H -0.609 -2.259 0.558", "H 1.401 -1.485 0.621", "H 0.635 -0.923 1.849", "H -0.782 -1.682 -1.446", "H -2.140 -2.105 0.311", "H 1.370 -1.094 -1.485", "H -0.557 -1.462 -2.992"], "saddle 2": ["O 0.325 -0.344 0.991", "Si 0.655 -0.446 -0.616", "B 0.741 1.520 -1.998", "O -1.942 0.802 1.676", "O 0.774 -2.952 -0.162", "O -2.343 2.499 -0.430", "O 1.120 -2.480 2.556", "H -0.550 0.064 1.277", "H 2.071 -0.732 -0.832", "H -0.426 -0.986 -1.442", "H 1.656 2.307 -1.851", "H -0.335 1.986 -2.329", "H 1.046 0.541 -2.661", "H 0.516 1.176 -0.769", "H -2.686 0.180 1.687", "H -2.136 1.429 0.934", "H 1.505 -3.381 -0.635", "H 1.009 -3.016 0.791", "H -1.603 2.373 -1.051", "H -2.304 3.438 -0.189", "H 2.028 -2.372 2.878", "H 0.878 -1.606 2.175"], "the products' complex": ["O 1.744 -1.748 0.045", "Si 1.228 -1.429 -1.503", "B -0.551 2.243 -0.895", "O -0.937 0.671 1.791", "O 1.487 0.021 2.136", "O -0.336 -0.905 -1.540", "O -1.917 -1.405 0.685", "H 1.491 -2.594 0.450", "H 2.134 -0.380 -2.004", "H 1.263 -2.682 -2.282", "H -0.394 3.256 -1.580", "H 0.532 1.691 -0.685", "H -1.332 1.472 -1.472", "H -1.070 2.586 0.184", "H 0.065 0.432 1.951", "H -0.948 1.389 1.092", "H 2.085 0.776 2.021", "H 1.678 -0.587 1.382", "H -0.503 0.067 -1.445", "H -2.867 -1.343 0.495", "H -1.384 -0.163 1.367", "H -1.467 -1.368 -0.191"]}, "run_times": ["search by a learned potential (OrbMol-v2) plus a model of solvation, 2 runs (13 to 22 atoms): 310 to 1,430 s each on 16 vCPUs (AMD EPYC).", "convergence of saddles, with the descents to their ends, by B3LYP-D4 in C-PCM water, in PySCF, 2 runs (22 atoms): 550 to 595 s each on 4 vCPUs (Intel Xeon).", "relaxation of the lowest candidates by B3LYP-D4 in C-PCM water, in PySCF, 10 runs (3 to 22 atoms): 14 to 488 s each on 4 vCPUs (AMD EPYC, Intel Xeon).", "vibrations by B3LYP-D4 in C-PCM water, in PySCF, 5 runs (22 atoms): 255 to 481 s each on 16 vCPUs (AMD EPYC).", "def2-TZVPD single points in PySCF, in four functionals in SMD water, and in ωB97M-V also in C-PCM and a vacuum, 11 runs (3 to 22 atoms): 18 to 484 s each on 4 vCPUs (AMD EPYC, Intel Xeon).", "search by a learned potential (OrbMol-v2) plus a model of solvation, 4 runs (3 to 9 atoms): 10 to 135 s each on 4 vCPUs (AMD EPYC, Intel Xeon).", "vibrations by B3LYP-D4 in C-PCM water, in PySCF, 5 runs (3 to 13 atoms): 7 to 149 s each on 4 vCPUs (AMD EPYC, Intel Xeon)."]}